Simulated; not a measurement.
{"material": "TiS on β-Ga₂O₃(010)", "family": "contacts to zinc oxide and gallium oxide", "design": {"semiconductor": "beta-Ga2O3", "face": "(010)", "contact": "TiS"}, "name": "TiS on β-Ga₂O₃(010)", "semiconductor": "beta-Ga2O3", "semiconductor_face": "(010)", "contact": "TiS", "contact_structure": "relaxed from COD 9008918", "contact_space_group": "P6_3/mmc", "spin": "none, so any magnetic order is left out", "terminating_element": null, "segregated_element": null, "method": "Periodic cells of alternating semiconductor and contact, each with two interfaces and its own orientation of the contact, which takes the strain. The learned potential PET-MAD chose each cell's endings and arrangement. The DFT code then relaxed all but the semiconductor's middle in r²SCAN (PAW, 480 eV). A barrier joins r²SCAN's Fermi level to the bulk's HSE06 band edges through the electrostatic potential in that middle. It and the interface energy are means of the cell's two interfaces. The interface energy is against the bulk semiconductor and the strained contact, whose strain energy is the learned potential's, at the chemical potentials given, which are in the middle of any range that is left free, and against the pure element for any added atoms. That with no reservoir has each cell at the potentials that favour it least, of those that the two crystals allow. A relaxation has settled once its forces are under 0.12 eV/Å and the next step promises under 0.03 eV, or once they are under 0.35 eV/Å and two steps have gained under 0.03 eV.", "check_against_measurements": {"summary": "This method failed its comparison with measurements on such contacts. Against published electron barriers of 28 contacts on ZnO and β-Ga₂O₃, it was 0.57 eV off (root mean square), and 0.28 eV too low on average. The difference between two contacts was 0.75 eV off, which is worse than the 0.25 eV of predicting none, as it makes barriers vary with the metal far more than measured ones do. Compounds and interface energies are unchecked. That comparison came before the search was made to favour stoichiometric faces, and a rerun of most of its cases was still worse than predicting none. The calculated gaps of ZnO and β-Ga₂O₃ are only 2.50 and 4.19 eV, against a measured 3.35 (as quoted in Allen's thesis, University of Canterbury, 2008) and 4.88 (as quoted by Mock et al., Physical Review B 96, 245205, 2017), so hole barriers are probably too low. So these values are this method's, and aren't known to be a real contact's.", "properties": {}}, "notes": ["every interface is clean and at 0 K; the search lets the outer 3 to 4 Å of each crystal mix, which for a reactive metal can take up most or all of the contact, as that may be only 11 Å thick", "the search is short and can miss the lowest arrangement, and the barriers have no image lowering or band bending", "the k-mesh is shifted to leave out the zone's centre, so states at a band's very edge aren't sampled; a negative barrier means that the Fermi level lies in the band, and its size is rough", "in choosing the cells, any more or less O than a stoichiometric face has was priced at whichever end of the semiconductor's range of chemical potentials favours it least"], "caution": "Some of these results are doubtful; see the notes after them.", "electron_barrier_eV": 0.22, "hole_barrier_eV": 3.96, "hse06_band_gap_eV": 4.19, "interface_energy_J_per_m2": -0.03, "interface_energy_with_no_reservoir_J_per_m2": 0.58, "values_are": "means over the cells", "cells_without_a_result": 0, "barrier_standard_error_eV": 0.27, "barrier_standard_error_is": "from the 0.27 eV by which such a contact's cells usually scatter", "chemical_potentials_against_the_elements_eV": {"Ga": -2.61, "O": -1.74, "Ti": -1.59, "S": -1.59}, "cells": [{"contact_face": "(0001)", "contact_strains_percent": [4.1, 2.6], "area_angstrom2": 69.1, "formula": "Ga62O96S28Ti28", "electron_barrier_eV": 0.22, "hole_barrier_eV": 3.96, "interface_energy_J_per_m2": -0.03, "depth_of_the_deepest_atom_whose_bonding_differs_from_the_bulks_angstrom": 4.6, "k_mesh": [6, 2, 1], "largest_force_eV_per_angstrom": 0.193, "relaxation_settled": true, "thickest_mixed_layer_angstrom": 0.5, "contact_atoms": 56, "contact_atoms_over_3.6_angstrom_from_the_semiconductors": 35, "structure_from_the_learned_potential": {"lattice_angstrom": [[5.808, 0.0, 0.0], [2.884, 11.902, 0.0], [-1.829, -5.388, 37.949]], "species": ["Ti", "Ti", "Ti", "Ti", "Ti", "Ti", "Ti", "S", "S", "S", "S", "S", "S", "S", "Ti", "Ti", "Ti", "O", "O", "Ti", "O", "O", "O", "O", "Ga", "Ga", "O", "O", "Ga", "Ga", "O", "O", "O", "Ga", "O", "Ga", "O", "O", "O", "Ga", "O", "Ga", "O", "O", "Ga", "Ga", "Ga", "Ga", "Ga", "Ga", "O", "O", "O", "O", "O", "O", "Ga", "Ga", "Ga", "Ga", "O", "O", "O", "O", "O", "O", "Ga", "Ga", "Ga", "Ga", "O", "O", "O", "O", "O", "O", "Ga", "Ga", "Ga", "Ga", "O", "O", "O", "O", "O", "O", "Ga", "Ga", "Ga", "Ga", "O", "O", "O", "O", "O", "O", "Ga", "Ga", "Ga", "Ga", "O", "O", "O", "O", "O", "O", "Ga", "Ga", "Ga", "Ga", "O", "O", "O", "O", "O", "O", "Ga", "Ga", "Ga", "Ga", "O", "O", "O", "O", "O", "O", "Ga", "Ga", "Ga", "Ga", "O", "O", "O", "O", "O", "O", "Ga", "Ga", "O", "O", "Ga", "Ga", "O", "O", "O", "O", "Ga", "O", "Ga", "O", "O", "Ga", "Ga", "O", "O", "O", "Ga", "O", "Ga", "O", "O", "O", "Ga", "O", "Ga", "O", "Ga", "Ga", "O", "O", "O", "O", "Ga", "Ga", "O", "O", "Ti", "Ti", "Ti", "S", "S", "S", "S", "S", "S", "S", "Ti", "Ti", "Ti", "Ti", "Ti", "Ti", "Ti", "S", "S", "S", "S", "S", "S", "S", "Ti", "Ti", "Ti", "Ti", "Ti", "Ti", "Ti", "S", "S", "S", "S", "S", "S", "S"], "cartesian_positions_angstrom": [[2.462, 3.77, -15.095], [8.382, 10.594, -15.05], [5.338, 8.907, -15.059], [2.436, 7.282, -15.027], [5.516, 2.112, -15.016], [2.357, 0.441, -15.035], [5.414, 5.514, -15.021], [6.349, 10.643, -13.707], [3.4, 5.542, -13.657], [6.306, 7.218, -13.586], [6.4, 3.839, -13.574], [3.424, 8.913, -13.545], [3.471, 2.095, -13.586], [0.496, 0.417, -13.504], [2.508, 0.293, -12.109], [2.741, 3.835, -12.08], [5.425, 8.966, -12.037], [7.164, 9.104, -11.353], [4.455, 10.598, -11.154], [8.189, 10.511, -11.096], [4.19, 4.285, -11.015], [4.132, 0.111, -10.808], [4.839, 7.741, -10.68], [1.628, 3.882, -10.573], [1.363, 1.965, -10.509], [4.497, 5.948, -10.357], [2.761, 10.212, -9.268], [2.997, 5.974, -9.213], [4.32, 1.064, -9.177], [4.507, 10.762, -9.148], [5.93, 1.929, -9.118], [5.891, 5.986, -9.119], [2.785, 2.098, -9.034], [2.781, 4.089, -9.003], [5.983, 9.772, -8.966], [5.793, 7.897, -8.926], [4.423, 11.851, -7.661], [4.142, 4.006, -7.625], [4.31, 0.068, -7.638], [2.944, 6.98, -7.656], [7.233, 8.029, -7.649], [5.743, 4.887, -7.633], [4.502, 7.934, -7.55], [1.499, 3.883, -7.581], [7.346, 10.056, -7.606], [1.352, 1.865, -7.539], [4.363, 10.828, -6.077], [4.335, 1.069, -6.073], [2.978, 4.072, -6.028], [5.716, 7.837, -6.007], [2.741, 9.973, -6.124], [5.945, 1.946, -6.087], [5.943, 9.83, -6.088], [2.755, 2.067, -6.096], [2.841, 5.998, -6.104], [5.841, 5.909, -6.1], [5.802, 4.873, -4.557], [2.89, 7.029, -4.557], [7.328, 10.013, -4.557], [1.364, 1.888, -4.557], [4.192, 3.996, -4.557], [4.5, 7.906, -4.557], [1.58, 3.888, -4.557], [7.111, 8.013, -4.557], [4.309, 0.045, -4.557], [4.382, 11.857, -4.557], [4.339, 10.824, -3.038], [4.352, 1.078, -3.038], [2.982, 4.062, -3.038], [5.709, 7.839, -3.038], [2.729, 9.947, -3.038], [5.962, 1.955, -3.038], [5.926, 9.839, -3.038], [2.766, 2.062, -3.038], [2.847, 5.996, -3.038], [5.844, 5.906, -3.038], [5.802, 4.873, -1.519], [2.89, 7.029, -1.519], [7.328, 10.013, -1.519], [1.364, 1.888, -1.519], [4.192, 3.996, -1.519], [4.5, 7.906, -1.519], [1.58, 3.888, -1.519], [7.111, 8.013, -1.519], [4.309, 0.045, -1.519], [4.382, 11.857, -1.519], [4.339, 10.824, 0.0], [4.352, 1.078, 0.0], [2.982, 4.062, 0.0], [5.709, 7.839, 0.0], [2.729, 9.947, 0.0], [5.962, 1.955, 0.0], [5.926, 9.839, 0.0], [2.766, 2.062, 0.0], [2.847, 5.996, 0.0], [5.844, 5.906, 0.0], [5.802, 4.873, 1.519], [2.89, 7.029, 1.519], [7.328, 10.013, 1.519], [1.364, 1.888, 1.519], [4.192, 3.996, 1.519], [4.5, 7.906, 1.519], [1.58, 3.888, 1.519], [7.111, 8.013, 1.519], [4.309, 0.045, 1.519], [4.382, 11.857, 1.519], [4.339, 10.824, 3.038], [4.352, 1.078, 3.038], [2.982, 4.062, 3.038], [5.709, 7.839, 3.038], [2.729, 9.947, 3.038], [5.962, 1.955, 3.038], [5.926, 9.839, 3.038], [2.766, 2.062, 3.038], [2.847, 5.996, 3.038], [5.844, 5.906, 3.038], [5.802, 4.873, 4.557], [2.89, 7.029, 4.557], [7.328, 10.013, 4.557], [1.364, 1.888, 4.557], [4.192, 3.996, 4.557], [4.5, 7.906, 4.557], [1.58, 3.888, 4.557], [7.111, 8.013, 4.557], [4.309, 0.045, 4.557], [4.382, 11.857, 4.557], [4.35, 10.828, 6.071], [4.35, 1.082, 6.07], [2.985, 4.068, 6.053], [5.714, 7.821, 6.03], [2.745, 9.937, 6.077], [5.956, 1.974, 6.093], [5.93, 9.829, 6.104], [2.766, 2.076, 6.117], [2.836, 5.994, 6.095], [5.851, 5.892, 6.102], [7.346, 10.03, 7.553], [1.354, 1.884, 7.584], [4.492, 7.888, 7.561], [7.123, 7.997, 7.608], [2.889, 7.0, 7.624], [5.789, 4.88, 7.635], [4.168, 4.025, 7.617], [4.402, 11.856, 7.613], [4.319, 0.058, 7.613], [1.565, 3.899, 7.662], [5.72, 7.845, 8.998], [2.799, 9.899, 9.06], [2.955, 4.072, 9.108], [5.985, 9.831, 9.113], [5.935, 1.957, 9.129], [4.399, 10.81, 9.127], [4.32, 1.092, 9.137], [2.728, 2.063, 9.166], [5.857, 5.916, 9.19], [2.841, 6.024, 9.228], [7.459, 10.06, 10.526], [4.496, 8.034, 10.511], [1.31, 1.804, 10.592], [4.219, 3.932, 10.573], [4.228, 0.005, 10.618], [7.142, 8.09, 10.66], [2.921, 7.13, 10.695], [4.318, 11.772, 10.682], [5.795, 4.873, 10.725], [1.552, 3.868, 10.76], [5.714, 7.848, 11.902], [3.093, 3.814, 12.129], [5.688, 1.836, 12.185], [2.555, 1.941, 12.202], [2.616, 10.02, 12.236], [5.647, 6.0, 12.245], [4.049, 0.649, 12.395], [4.306, 10.997, 12.457], [3.019, 6.694, 12.497], [5.758, 9.59, 12.55], [4.066, 5.758, 13.548], [1.033, 1.532, 13.555], [7.27, 10.276, 13.774], [5.545, 3.514, 15.026], [2.568, 8.59, 15.146], [5.55, 0.104, 15.166], [5.491, 6.974, 15.192], [2.55, 5.174, 15.302], [2.638, 1.844, 15.359], [5.431, 10.376, 15.379], [6.346, 5.183, 16.6], [3.537, 6.946, 16.606], [6.5, 8.652, 16.648], [3.756, 3.52, 16.645], [3.399, 10.279, 16.655], [0.517, 1.866, 16.643], [3.701, 0.13, 16.708], [7.4, 6.923, 18.229], [4.513, 5.237, 18.239], [1.604, 3.541, 18.21], [7.399, 10.316, 18.31], [4.488, 8.616, 18.221], [4.524, 1.838, 18.295], [1.6, 0.134, 18.223], [6.366, 8.588, 19.783], [3.582, 6.92, 19.765], [6.447, 5.246, 19.769], [3.467, 0.135, 19.801], [3.64, 10.325, 19.783], [3.513, 3.543, 19.774], [0.73, 1.843, 19.774], [5.484, 6.927, 21.359], [2.584, 5.233, 21.294], [5.494, 3.54, 21.312], [5.512, 10.308, 21.352], [2.574, 8.619, 21.277], [2.584, 1.83, 21.339], [5.502, 0.139, 21.305]]}, "structure_relaxed_in_r2scan": {"lattice_angstrom": [[5.808, 0.0, 0.0], [2.884, 11.902, 0.0], [-1.902, -5.171, 37.943]], "species": ["Ti", "Ti", "Ti", "Ti", "Ti", "Ti", "Ti", "S", "S", "S", "S", "S", "S", "S", "Ti", "Ti", "Ti", "O", "O", "Ti", "O", "O", "O", "O", "Ga", "Ga", "O", "O", "Ga", "Ga", "O", "O", "O", "Ga", "O", "Ga", "O", "O", "O", "Ga", "O", "Ga", "O", "O", "Ga", "Ga", "Ga", "Ga", "Ga", "Ga", "O", "O", "O", "O", "O", "O", "Ga", "Ga", "Ga", "Ga", "O", "O", "O", "O", "O", "O", "Ga", "Ga", "Ga", "Ga", "O", "O", "O", "O", "O", "O", "Ga", "Ga", "Ga", "Ga", "O", "O", "O", "O", "O", "O", "Ga", "Ga", "Ga", "Ga", "O", "O", "O", "O", "O", "O", "Ga", "Ga", "Ga", "Ga", "O", "O", "O", "O", "O", "O", "Ga", "Ga", "Ga", "Ga", "O", "O", "O", "O", "O", "O", "Ga", "Ga", "Ga", "Ga", "O", "O", "O", "O", "O", "O", "Ga", "Ga", "Ga", "Ga", "O", "O", "O", "O", "O", "O", "Ga", "Ga", "O", "O", "Ga", "Ga", "O", "O", "O", "O", "Ga", "O", "Ga", "O", "O", "Ga", "Ga", "O", "O", "O", "Ga", "O", "Ga", "O", "O", "O", "Ga", "O", "Ga", "O", "Ga", "Ga", "O", "O", "O", "O", "Ga", "Ga", "O", "O", "Ti", "Ti", "Ti", "S", "S", "S", "S", "S", "S", "S", "Ti", "Ti", "Ti", "Ti", "Ti", "Ti", "Ti", "S", "S", "S", "S", "S", "S", "S", "Ti", "Ti", "Ti", "Ti", "Ti", "Ti", "Ti", "S", "S", "S", "S", "S", "S", "S"], "cartesian_positions_angstrom": [[2.48, 3.558, -15.068], [8.465, 10.459, -15.027], [5.497, 8.663, -15.08], [2.481, 6.983, -15.085], [5.594, 1.893, -14.995], [2.422, 0.271, -15.026], [5.54, 5.301, -15.034], [6.427, 10.456, -13.695], [3.482, 5.322, -13.665], [6.4, 6.983, -13.578], [6.46, 3.616, -13.523], [3.511, 8.653, -13.687], [3.536, 1.904, -13.53], [0.588, 0.246, -13.467], [2.482, -0.041, -11.834], [2.763, 3.689, -12.057], [5.548, 8.731, -12.112], [7.243, 8.923, -11.276], [4.402, 10.179, -11.483], [8.286, 10.312, -10.954], [4.158, 4.192, -10.876], [4.243, -0.0, -10.797], [4.881, 7.637, -10.687], [1.623, 3.819, -10.571], [1.4, 1.868, -10.478], [4.556, 5.868, -10.319], [2.908, 10.171, -9.202], [3.021, 5.952, -9.198], [4.361, 1.036, -9.206], [4.634, 11.132, -9.256], [5.936, 1.94, -9.096], [5.917, 6.009, -9.067], [2.831, 2.08, -9.031], [2.831, 4.056, -9.057], [5.946, 9.838, -8.938], [5.737, 7.968, -8.949], [4.422, 11.904, -7.562], [4.17, 4.016, -7.605], [4.346, 0.056, -7.637], [2.924, 6.973, -7.672], [7.212, 8.04, -7.64], [5.775, 4.891, -7.623], [4.489, 7.918, -7.537], [1.539, 3.887, -7.573], [7.368, 10.044, -7.628], [1.344, 1.885, -7.525], [4.36, 10.811, -6.094], [4.337, 1.065, -6.093], [2.993, 4.067, -6.06], [5.712, 7.842, -6.037], [2.731, 9.968, -6.096], [5.934, 1.968, -6.052], [5.943, 9.823, -6.051], [2.761, 2.066, -6.053], [2.837, 5.996, -6.096], [5.852, 5.912, -6.078], [5.802, 4.873, -4.557], [2.89, 7.029, -4.557], [7.328, 10.013, -4.557], [1.364, 1.888, -4.557], [4.192, 3.996, -4.557], [4.5, 7.906, -4.557], [1.58, 3.888, -4.557], [7.111, 8.013, -4.557], [4.309, 0.045, -4.557], [4.382, 11.857, -4.557], [4.339, 10.824, -3.038], [4.352, 1.078, -3.038], [2.982, 4.062, -3.038], [5.709, 7.839, -3.038], [2.729, 9.947, -3.038], [5.962, 1.955, -3.038], [5.926, 9.839, -3.038], [2.766, 2.062, -3.038], [2.847, 5.996, -3.038], [5.844, 5.906, -3.038], [5.802, 4.873, -1.519], [2.89, 7.029, -1.519], [7.328, 10.013, -1.519], [1.364, 1.888, -1.519], [4.192, 3.996, -1.519], [4.5, 7.906, -1.519], [1.58, 3.888, -1.519], [7.111, 8.013, -1.519], [4.309, 0.045, -1.519], [4.382, 11.857, -1.519], [4.339, 10.824, 0.0], [4.352, 1.078, 0.0], [2.982, 4.062, 0.0], [5.709, 7.839, 0.0], [2.729, 9.947, 0.0], [5.962, 1.955, 0.0], [5.926, 9.839, 0.0], [2.766, 2.062, 0.0], [2.847, 5.996, 0.0], [5.844, 5.906, 0.0], [5.802, 4.873, 1.519], [2.89, 7.029, 1.519], [7.328, 10.013, 1.519], [1.364, 1.888, 1.519], [4.192, 3.996, 1.519], [4.5, 7.906, 1.519], [1.58, 3.888, 1.519], [7.111, 8.013, 1.519], [4.309, 0.045, 1.519], [4.382, 11.857, 1.519], [4.339, 10.824, 3.038], [4.352, 1.078, 3.038], [2.982, 4.062, 3.038], [5.709, 7.839, 3.038], [2.729, 9.947, 3.038], [5.962, 1.955, 3.038], [5.926, 9.839, 3.038], [2.766, 2.062, 3.038], [2.847, 5.996, 3.038], [5.844, 5.906, 3.038], [5.802, 4.873, 4.557], [2.89, 7.029, 4.557], [7.328, 10.013, 4.557], [1.364, 1.888, 4.557], [4.192, 3.996, 4.557], [4.5, 7.906, 4.557], [1.58, 3.888, 4.557], [7.111, 8.013, 4.557], [4.309, 0.045, 4.557], [4.382, 11.857, 4.557], [4.348, 10.825, 6.082], [4.35, 1.081, 6.08], [2.979, 4.067, 6.074], [5.718, 7.826, 6.05], [2.735, 9.95, 6.068], [5.963, 1.959, 6.077], [5.933, 9.833, 6.07], [2.762, 2.071, 6.085], [2.838, 5.997, 6.084], [5.846, 5.892, 6.087], [7.344, 10.03, 7.578], [1.354, 1.876, 7.598], [4.498, 7.884, 7.553], [7.126, 7.994, 7.575], [2.895, 6.999, 7.629], [5.791, 4.88, 7.631], [4.169, 4.027, 7.602], [4.391, 11.847, 7.605], [4.317, 0.058, 7.601], [1.57, 3.895, 7.624], [5.732, 7.849, 9.01], [2.788, 9.914, 9.063], [2.956, 4.073, 9.119], [5.979, 9.826, 9.084], [5.928, 1.946, 9.102], [4.398, 10.809, 9.139], [4.309, 1.083, 9.144], [2.723, 2.07, 9.125], [5.859, 5.917, 9.16], [2.85, 6.026, 9.211], [7.475, 10.049, 10.582], [4.5, 8.024, 10.491], [1.276, 1.811, 10.607], [4.238, 3.942, 10.549], [4.224, -0.008, 10.602], [7.146, 8.069, 10.62], [2.933, 7.11, 10.711], [4.326, 11.788, 10.665], [5.806, 4.894, 10.722], [1.568, 3.886, 10.711], [5.72, 7.858, 11.898], [3.119, 3.823, 12.12], [5.725, 1.83, 12.137], [2.572, 1.96, 12.15], [2.646, 10.037, 12.237], [5.678, 6.018, 12.216], [4.067, 0.662, 12.382], [4.322, 10.996, 12.446], [3.065, 6.664, 12.481], [5.806, 9.611, 12.46], [4.104, 5.744, 13.582], [1.075, 1.535, 13.544], [7.273, 10.326, 13.837], [5.533, 3.548, 14.945], [2.571, 8.575, 15.059], [5.582, 0.116, 15.088], [5.498, 6.989, 15.152], [2.546, 5.163, 15.224], [2.647, 1.853, 15.327], [5.43, 10.385, 15.314], [6.386, 5.191, 16.554], [3.486, 6.971, 16.553], [6.529, 8.658, 16.595], [3.756, 3.548, 16.604], [3.397, 10.288, 16.58], [0.488, 1.864, 16.581], [3.738, 0.12, 16.643], [7.405, 6.942, 18.199], [4.52, 5.241, 18.196], [1.596, 3.562, 18.162], [7.414, 10.309, 18.261], [4.491, 8.616, 18.16], [4.526, 1.844, 18.248], [1.611, 0.13, 18.147], [6.315, 8.628, 19.759], [3.623, 6.939, 19.739], [6.448, 5.256, 19.747], [3.422, 0.118, 19.754], [3.694, 10.328, 19.734], [3.469, 3.541, 19.739], [0.797, 1.833, 19.722], [5.492, 6.944, 21.352], [2.591, 5.257, 21.288], [5.512, 3.532, 21.271], [5.504, 10.317, 21.352], [2.583, 8.631, 21.265], [2.609, 1.818, 21.317], [5.502, 0.115, 21.254]]}}], "notes_on_the_results": {"notes": ["in cell 1 one or more of the contact's atoms have at least four O neighbours, as in their oxide, which the mixed layer's thickness can miss; the barrier is that of this reacted interface", "at electron barriers under 0.31 eV the Fermi level is inside r²SCAN's own conduction band, whose electrons may hold the barrier up", "a negative interface energy may mean that the two crystals gain by reacting, or may come from where a free chemical potential was put in its range. The barrier is that of the arrangements found, and another search could give a different one", "the search could add or remove atoms at the chemical potentials given, as if from a reservoir, and the interface energy includes what that gained; had the two crystals been their only source, with pure elements left over, the same cells would give 0.58 J/m², or less if those elements reacted in turn", "the valence edge is the highest level on the k-mesh, without spin–orbit coupling, so the gap and the hole barrier may be a little over this method's converged values"]}, "run_times": ["structure search with the learned potential PET-MAD (214 atoms): 1,257 s on 16 vCPUs (AMD EPYC).", "r²SCAN relaxation (214 atoms): 968 s on 16 vCPUs (Intel Xeon).", "r²SCAN single point (214 atoms): 1,401 s on 16 vCPUs (Intel Xeon)."]}